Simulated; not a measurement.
{"formula": "La3Pd4Ge4", "space_group": "Immm", "property": "pair of antisites", "of": {"defect": "Ge and Pd on each other's sites", "charge": 0}, "method": {"name": "r²SCAN supercell, relaxed in a fixed cell", "program": "dft", "known_error": "It wasn't checked against measurement; in our tests larger cells changed it by up to 0.52 eV, and may change it by more where the two atoms aren't neighbours or leave their sites."}, "notes": ["Two nearby atoms of unlike elements, from among Ge, La and Pd, were exchanged in a supercell of 55 atoms that repeats every 9.6 Å, and all atoms were relaxed in the fixed cell.", "An element's sites are numbered in the order in which the structure lists them."], "values": {"energy_to_exchange_two_nearby_atoms_eV": 0.66}, "structure": {"cell": {"a": 4.252, "b": 4.399, "c": 25.158}, "sites": [["La", "2a", 0, 0, 0], ["La", "4j", 0.5, 0, 0.3518], ["Pd", "4i", 0, 0, 0.2495], ["Pd", "4j", 0.5, 0, 0.0975], ["Ge", "4i", 0, 0, 0.45], ["Ge", "4j", 0.5, 0, 0.1971]], "relaxed_in": "r²SCAN", "starting_structure": "a calculated one from the Materials Project"}, "ground_state": {"method": "r²SCAN", "program": "dft", "energy_above_hull_meV_per_atom": 0, "magnetic_order": "none"}, "notes_on_the_results": {"notes": ["The cheapest pair that stays exchanged is Ge1–Pd2 (2.50 Å), whose exchange takes 0.66 eV.", "The mean distance to the atoms that were nearest to each site goes from 2.51 to 2.56 Å with Pd on Ge1's site (1 Pd and 2 Ge, which end at 2.48 to 2.71 Å) and from 2.50 to 2.51 Å with Ge on Pd2's site (1 Pd and 2 Ge).", "A learned potential (PET-OMat) gave DFT its first guesses, and found no other low minimum by pushing the atoms around this pair, leaving aside any in which it goes back. Also relaxed: Ge2–Pd2 (2.51 Å), 0.15 eV higher; Ge2–Pd1 (2.50 Å), 0.73 eV higher; Ge2–Pd1 (2.58 Å), 0.82 eV higher; Ge1–Pd1 (5.05 Å), 0.93 eV higher; La2–Pd1 (5.42 Å), 3.07 eV higher; La2–Pd1 (5.52 Å) from a pushed guess, 3.09 eV higher; La2–Pd1 (5.52 Å) from its first guess, 3.32 eV higher; La1–Pd2 (5.47 Å), 4.06 eV higher. Part of that comparison is only on the relaxation's coarser k-points. La2–Pd1 (3.37 Å), La2–Pd1 (3.34 Å), La1–Pd2 (3.25 Å), La2–Pd2 (3.32 Å), Ge1–La1 (3.31 Å), another La2–Pd2 (3.32 Å) and another Ge1–La1 (3.31 Å) don't count, since on relaxing one of the two atoms goes back to its own site. Further pairs were relaxed only with that potential, which puts Ge2–La2 (3.30 Å), Ge1–La2 (3.26 Å), La1–Pd1 (6.28 Å) and 6 more higher, though it can misrank them."]}, "run_times": {"this_property": ["The learned potential PET-OMat, relaxations of a supercell with an antisite pair, 2 runs (55 atoms): 40 s (15 defect positions) and 45 s (9 defect positions) on 16 vCPUs (Intel Xeon).", "r²SCAN relaxation in a fixed cell, 19 runs (55 atoms, 18 k-points): from 54 s (5 steps) to 12 min (24 steps) on 16 vCPUs, summing to 89 min.", "r²SCAN single point, 38 runs (55 atoms): from 57 s (18 k-points, spin-polarised) to 12 min (120 k-points) on 16 vCPUs, summing to 1.8 h.", "r²SCAN single point, 2 runs (11 atoms): 36 s (90 k-points) and 5.2 min (600 k-points) on 4 vCPUs (Intel Xeon).", "Together these used 54 vCPU-hours.", "Its runs, timed or not, include those on the perfect crystal."]}}